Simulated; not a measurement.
{"title": "Selective deposition: TiBr₄ [titanium tetrabromide] on a layer of the inhibitor SiMe₃(NMe₂) [(dimethylamino)trimethylsilane] on methylated amorphous SiO₂ (a model of SiOCH), with 2.8 Si–CH₃ and 1.4 OH per nm²", "layer": {"each_molecule_binds_by": "SiMe₃(NMe₂) + H* → SiC₃H₉* + C₂H₇N", "molecules_in_the_full_cell": 1, "molecules_per_nm2": 0.7, "note": "The layer is taken as given here, whether or not it would form and last at a process's temperature."}, "notation": "A star marks what is bound to the surface, and an inhibitor's group is written as its formula in square brackets.", "series": [{"series": "Selective deposition: TiBr₄ [titanium tetrabromide] on a layer of SiMe₃(NMe₂) [(dimethylamino)trimethylsilane] on each surface", "what_changes": "the surface"}, {"series": "Selective deposition: each precursor on a layer of SiMe₃(NMe₂) [(dimethylamino)trimethylsilane] on methylated amorphous SiO₂ (a model of SiOCH), with 2.8 Si–CH₃ and 1.4 OH per nm²", "what_changes": "the precursor"}, {"series": "Selective deposition: TiBr₄ [titanium tetrabromide] on a layer of each inhibitor on methylated amorphous SiO₂ (a model of SiOCH), with 2.8 Si–CH₃ and 1.4 OH per nm²", "what_changes": "the inhibitor"}], "method": {"slab": "The slab was cut from a glass that the learned potential PET-MAD-S 1.6 quenched from the melt, and that r²SCAN+rVV10 relaxed to zero stress. Its lower part is held, and the cut bonds there are capped with H or OH. That potential chose which silanols to condense, and CH₃ then took the place of four of the six OH that were left. One OH lies in the open, and the other is sheltered, on a Si that also bears a CH₃. r²SCAN+rVV10 relaxed that, and found none of a learned potential's annealed forms lower. Learned potentials proposed the layer's packing. For this record DFT relaxed all but the 34 held atoms of the slab's 121 (Si₃₀C₇H₂₈O₅₆), in a periodic cell of 12.05 by 12.04 Å at 91° (1.45 nm²) that is 27.5 Å high.", "dft": "Plane-wave PAW DFT, with a cutoff of 540 eV (around which the plane waves fade out), the Γ point alone, Gaussian smearing of 0.01 eV and a dipole correction. Each gas is one molecule in a box, at the same cutoff. Structures were converged on r²SCAN+rVV10's own forces, to 0.05 eV/Å, or at worst 0.1, unless a doubt says otherwise, by our optimiser, in which a learned potential only chooses the next point. Each energy is then a single point with a search for lower electronic states, magnetic ones included. The values in HSE06-D3(BJ), optB88-vdW, rev-vdW-DF2 and ωB97M-V are such single points on r²SCAN+rVV10's structures, and not those methods' own minima or saddles.", "search": "The structures were proposed by the potential PET-MAD (PET-MAD-S 1.6, learned from r²SCAN without spin), with D3(BJ) added. For binding, the whole precursor was dropped on the layer from up to 32 starts, and the lowest were briefly annealed with the layer. A reaction's own start counts as bound too, unless the potential's way in to it has a hump that would hinder it. A lower start behind such a hump is noted, or listed as a reaction if it binds by over 1.8 eV. Each search's energies count from the lowest, in DFT, of a few forms of the layer alone, among them any lower one that it had itself made. These reactions were searched, unless a note says otherwise: the sort that is fastest on the clean face and up to two others, at the roomiest places that the layer leaves, and the likeliest of a few sorts of attack on the inhibitor. For each, the precursor was lowered into the layer from up to 32 starts, held with its bonds half made, and annealed. The lowest structures were climbed to saddles, or scanned along those bonds. Where the top was low, the precursor was also drawn back out by stages, to look for a higher point on its way in. DFT then converged the best path's top and its products, but didn't follow the path between them. A saddle has a negative curvature in DFT along the reacting bonds, and may have soft unstable motions besides. Where none was reached, the top is a structure that springs held, without the springs' energy, which can lie above or below the true saddle. Where the way in has a top too, the values are for the one whose free energy at 500 K is estimated to be higher, and each rate takes whichever is higher by its own method and temperature. A second learned potential also annealed some of the best structures, and its structure is used where DFT found that clearly lower. A lower pose or path, or another reaction altogether, may exist.", "states": "All of these are r²SCAN+rVV10's, unless a key names another method. An atom's number is its place in the cell, and a bonded neighbour is any atom within about 1.3 times the sum of the covalent radii, which at a saddle can be a mere contact. Energies count from the surface before the step, with any arriving gas far away. A slab's gap and edges are those of the whole thin slab at its k-points, surface states and underside included, so they aren't the material's own. The dipole is the whole cell's, and is positive where its positive end is on top. The room above a site is the mean distance to the inhibitors' nearest heavy atom from points 1.5, 3 and 4.5 Å above it, each counted up to 6 Å. Positions are those of the precursor and the atoms that hold it, with the vacuum along +z.", "rates": "Rates are by transition-state theory, from each named method's energies on r²SCAN+rVV10's structures, with a value for each temperature. The spread is the range of the methods' logarithms. rev-vdW-DF2 and optB88-vdW are close kin, so their agreement shows little. Gases are ideal, with their translation, rigid rotation, symmetry number and spin. Calculated vibrations are r²SCAN+rVV10's harmonic ones, of the whole molecule and of the surface's light atoms that it engages. A small imaginary one counts as real, and any under 50 cm⁻¹ is raised to that. Vibrations from the clean face are r²SCAN+rVV10's harmonic ones for the same sort of state without the inhibitor, so they leave out any entropy that crowding takes. Estimated vibrations come from a rule of ours, which turns a gas's rigid motions into soft vibrations and is fitted to calculated ones, so their prefactors are only typical ones. On 919 calculated states, most of them outside that fit, it misses the free energy's thermal part by 12% on average (about 13-fold in a rate at 280 °C), and by far more with bulky ligands, so it's shifted to match a like calculated state where there is one. Every site is taken to cover 0.2 nm², to match the calculated one, to ignore its neighbours and to trap each molecule that strikes it while it's empty. Desorption follows from that by detailed balance. “At once” marks a constant over kT/h, about 10¹³ s⁻¹, where this theory fails and no spread is given. A reaction's rate is how fast an unreacted site is converted for good, if that were its only reaction. A product can fall back until its by-product leaves, or until a further step uses it up, which is assumed to take a second. Only the time that a site spends unreacted is counted, so a rate can exceed that step's. The rate includes the wait for a molecule, so it can't exceed the collisions, and methods that all reach that limit may still differ on the barrier. Tunnelling, other conformers and a weakly bound molecule's free gliding are left out, so the spread isn't the whole error. These are single steps on an ideal face, and not rates of growth."}, "known_errors": ["This method's transition states missed our check against measurements: r²SCAN+rVV10 put 18 of 19, mostly of small molecules on silicon and metals, lower against the gas than experiments do, and was off by 0.38 eV on average (76% of their mean size, or 3.7 decades in a rate at 250 °C), and rev-vdW-DF2 by 0.30 eV (59%). A second check judged r²SCAN+rVV10's mean errors by pass marks that we fixed beforehand. Its measurements are mostly of small molecules, and its desorptions mostly of weakly bound ones, near 200 K. The 55 free-energy barriers to desorption from metals were 22% off, mostly too high, which passes, but is no better than guessing one value for all (rev-vdW-DF2 was 30% off, mostly too low, and misses). Without Au and Ag r²SCAN+rVV10's error is 32%, which would miss. The 31 on bare oxides and graphite were 18% off, which passes (rev-vdW-DF2 was 29% off, and misses). The 20 prefactors of desorption were 1.5 decades off, mostly too high, which only just passes, but is no better than guessing one value for all. The 16 free-energy barriers to a first reaction on metals were 26% off, mostly too low, which misses (rev-vdW-DF2 was 26% off, mostly too low, and misses). The 14 free-energy barriers to a layer's decomposition on metals were 51% off, mostly too high, which misses, and is no better than guessing one value for all (rev-vdW-DF2 was 50% off, and misses). The worst was four times too high, in a perfect layer that left its fragments no free site, and 3 more layers gave no value. The 10 chances that a precursor reacts at a collision were 4.2 decades off, too high in 8, which misses, and is no better than guessing one value for all (rev-vdW-DF2 was 4.0 decades off, too high in 8, and misses). About half of those references are our estimates from the dose that saturates a face, whereas the calculation is for its best site. The 12 chances that H₂ or CH₄ reacts at a collision with a metal were 1.6 decades off, too high in 12, which passes (rev-vdW-DF2 was 1.0 decades off, too high in 10, and passes). The 43 full layers' densities were 27% off, which misses. On metals the outcome was right for 42 of 43 molecules that react on heating, and 18 of 27 that leave whole, which misses. Another 5 of its slowest cases hadn't ended. No rate was checked for a precursor of Mo, Ru or Hf, on a native oxide, or for any precursor on a layer.", "The layer is one packing in a small periodic cell, on an ideal slab, and a missing molecule repeats in every cell. A real layer has a range of gaps, and boundaries and dirt, and can spread aside to make room. A co-reactant can also change it, as by hydrolysing a silane's remaining ligands. So these numbers don't say whether a real film grows. No barrier in a layer has been checked against a measurement.", "Forty cases on layers were searched again, from another seed and with twice the effort. In r²SCAN+rVV10, 76 bound states moved by 0.06 eV on average (5% of the binding), and three were lower by 0.2 to 0.9 eV. 126 reactions' tops moved by 0.15 eV (13% of their mean distance from the gas's level): 12 were lower by 0.2 to 1.3 eV, and 14 higher by 0.2 to 1.0. So the fastest rate at 250 °C moved over a hundredfold on 17 of 75 faces. Both searches share their potentials and their rules for sites, and can miss the same path.", "Outside the rates, energies are electronic ones, extrapolated to no smearing, with no zero-point, thermal or entropy terms and no spin–orbit coupling. They hold for this slab and coverage, and the slab's size wasn't varied for this case.", "These are calculated steps on ideal slabs, and no forecast of whether or where a film grows, even where the methods agree. A rule that we built on such steps called 22 of 50 published cases of selective deposition rightly (44%), where always saying “no selectivity” gets 25.", "The SiOCH slab may not be in its lowest form. "], "doubts": ["This is one patch of 1.5 nm² of one glass, whose sites differ from each other and from other patches'. It has strained small rings, and hollows about 5 Å deep. Its methyls are all on top, where a real low-k film also has them inside, and often pores."], "on_the_full_layer": {"the_layer_alone": {"room_above_the_roomiest_site_Å": 6.0, "gap_eV": {"r²SCAN+rVV10": 5.81, "HSE06-D3(BJ)": 6.68}, "band_edges_from_the_vacuum_eV": {"r²SCAN+rVV10": {"highest_filled": -7.05, "lowest_empty": -1.24}, "HSE06-D3(BJ)": {"highest_filled": -7.72, "lowest_empty": -1.04}}, "dipole_e_Å": 0.0}, "binding": {"value": {"quantity": "adsorption energy of the whole precursor, which is negative where it binds", "eV": {"r²SCAN+rVV10": -0.5, "HSE06-D3(BJ)": -0.75, "optB88-vdW": -0.69, "rev-vdW-DF2": -0.46, "ωB97M-V": -0.57}, "agreement": "The slab's 5 methods with dispersion agree on the sign, and span 0.29 eV, or 58% of r²SCAN+rVV10's value."}, "held_by": "no bond or hydrogen bond, going by distances", "shortest_distances_Å": {"its Br to the face's Si": 3.84}, "height_of_its_Ti_above_the_undisturbed_layer's_highest_heavy_atom_Å": -0.5, "bader_charge_of_the_bound_molecule_e": 0.03}, "reactions": [{"sort": "exchange of its Br with the face's O–H", "equation": "O–H* + TiBr₄ → O–TiBr₃* + HBr", "outcome": "DFT converged a saddle, which in the learned potential leads from the whole precursor to the products. On the way in between the inhibitors, the potential found no hump that lay above both its own top of the reaction and a level 1.1 eV under the gas.", "values": [{"quantity": "energy of the saddle, from the layer and the gas apart", "eV": {"r²SCAN+rVV10": 0.53, "HSE06-D3(BJ)": 0.36, "optB88-vdW": 0.35, "rev-vdW-DF2": 0.59, "ωB97M-V": 0.55}, "agreement": "The slab's 5 methods with dispersion agree on the sign, and span 0.24 eV, or 45% of r²SCAN+rVV10's value."}, {"quantity": "barrier, from the bound precursor to the saddle", "eV": {"r²SCAN+rVV10": 1.04, "HSE06-D3(BJ)": 1.11, "optB88-vdW": 1.04, "rev-vdW-DF2": 1.05, "ωB97M-V": 1.12}, "agreement": "The slab's 5 methods with dispersion span 0.08 eV, or 8% of r²SCAN+rVV10's value."}, {"quantity": "that top less the same reaction's on the clean face, each from its own reactants apart, in its own cell and at its own best site, which needn't be the same one", "eV": {"r²SCAN+rVV10": 0.56, "HSE06-D3(BJ)": 0.56, "optB88-vdW": 0.51, "rev-vdW-DF2": 0.56, "ωB97M-V": 0.5}, "agreement": "The slab's 5 methods with dispersion agree on the sign, and span 0.06 eV, or 11% of r²SCAN+rVV10's value."}, {"quantity": "reaction energy with all the products on the surface, from the layer and the gas apart", "eV": {"r²SCAN+rVV10": 0.04, "HSE06-D3(BJ)": -0.21, "optB88-vdW": -0.19, "rev-vdW-DF2": 0.11, "ωB97M-V": -0.19}, "agreement": "The slab's 5 methods with dispersion disagree on the sign, and span 0.32 eV, about a value near zero."}, {"quantity": "reaction energy with its last product in the gas, from the layer and the gas apart", "eV": {"r²SCAN+rVV10": 0.45, "HSE06-D3(BJ)": 0.27, "optB88-vdW": 0.31, "rev-vdW-DF2": 0.47, "ωB97M-V": 0.25}, "agreement": "The slab's 5 methods with dispersion agree on the sign, and span 0.22 eV, or 49% of r²SCAN+rVV10's value."}], "states": [{"state": "the reaction's top", "energy_eV": 0.53, "lengths_Å": {"H108–Br126": 1.6, "Ti122–O107": 1.9, "O107–H108": 1.32, "Ti122–Br126": 3.02}, "height_of_its_Ti_above_the_undisturbed_layer's_highest_heavy_atom_Å": -1.1, "bonded_neighbours_Å": {"O107": "Si72 1.67, Ti122 1.90", "H108": "Br126 1.60", "Ti122": "O107 1.90, Br125 2.33, Br123 2.33, Br124 2.35, Br126 3.02", "Br126": "H108 1.60, Ti122 3.02"}, "bader_charges_e": {"O107": -1.41, "H108": 0.43, "Ti122": 1.98, "Br126": -0.46}, "gap_eV": {"r²SCAN+rVV10": 2.54, "HSE06-D3(BJ)": 3.49}, "dipole_e_Å": -0.12}, {"state": "the products on the surface", "energy_eV": 0.04, "lengths_Å": {"H108–Br126": 1.44, "Ti122–O107": 1.77, "O107–H108": 3.47, "Ti122–Br126": 4.07}, "height_of_its_Ti_above_the_undisturbed_layer's_highest_heavy_atom_Å": -1.0, "bonded_neighbours_Å": {"O107": "Si72 1.65, Ti122 1.77", "H108": "Br126 1.44", "Ti122": "O107 1.77, Br125 2.34, Br123 2.34, Br124 2.34", "Br126": "H108 1.44"}, "bader_charges_e": {"O107": -1.36, "H108": 0.2, "Ti122": 2.0, "Br126": -0.2}, "gap_eV": {"r²SCAN+rVV10": 3.13, "HSE06-D3(BJ)": 4.09}, "dipole_e_Å": -0.21}, {"state": "the surface without what leaves", "energy_eV": 0.45, "lengths_Å": {"Ti122–O107": 1.77}, "height_of_its_Ti_above_the_undisturbed_layer's_highest_heavy_atom_Å": -1.0, "bonded_neighbours_Å": {"O107": "Si72 1.65, Ti122 1.77", "Ti122": "O107 1.77, Br123 2.34, Br125 2.34, Br124 2.34"}, "bader_charges_e": {"O107": -1.36, "Ti122": 2.0}, "gap_eV": {"r²SCAN+rVV10": 3.16, "HSE06-D3(BJ)": 4.24}, "dipole_e_Å": -0.16}], "positions_Å": {"the reaction's top": "Si72 8.67 6.67 14.62; O107 7.38 6.44 15.66; H108 6.27 5.91 15.16; Ti122 6.48 6.89 17.27; Br123 4.79 8.49 17.39; Br124 8.30 8.01 18.25; Br125 6.04 5.23 18.83; Br126 4.71 5.54 15.24"}}, {"sort": "an attack across the Si–O bond that anchors the inhibitor", "equation": "O–[C₃H₉Si]* + TiBr₄ → O–TiBr₃* + [C₃H₉Si]Br", "outcome": "DFT converged a saddle, which in the learned potential leads from the whole precursor to the products. On the way in between the inhibitors, the potential found no hump that lay above both its own top of the reaction and a level 1.1 eV under the gas.", "values": [{"quantity": "energy of the saddle, from the layer and the gas apart", "eV": {"r²SCAN+rVV10": 1.39, "HSE06-D3(BJ)": 1.23, "optB88-vdW": 1.24, "rev-vdW-DF2": 1.47, "ωB97M-V": 1.23}, "agreement": "The slab's 5 methods with dispersion agree on the sign, and span 0.24 eV, or 17% of r²SCAN+rVV10's value."}, {"quantity": "barrier, from the bound precursor to the saddle", "eV": {"r²SCAN+rVV10": 1.89, "HSE06-D3(BJ)": 1.98, "optB88-vdW": 1.93, "rev-vdW-DF2": 1.93, "ωB97M-V": 1.8}, "agreement": "The slab's 5 methods with dispersion span 0.18 eV, or 10% of r²SCAN+rVV10's value."}, {"quantity": "reaction energy with all the products on the surface, from the layer and the gas apart", "eV": {"r²SCAN+rVV10": -0.21, "HSE06-D3(BJ)": -0.5, "optB88-vdW": -0.36, "rev-vdW-DF2": -0.14, "ωB97M-V": -0.37}, "agreement": "The slab's 5 methods with dispersion agree on the sign, and span 0.36 eV, or 171% of r²SCAN+rVV10's value."}, {"quantity": "reaction energy with its last product in the gas, from the layer and the gas apart", "eV": {"r²SCAN+rVV10": 0.03, "HSE06-D3(BJ)": -0.13, "optB88-vdW": 0.04, "rev-vdW-DF2": 0.04, "ωB97M-V": -0.06}, "agreement": "The slab's 5 methods with dispersion disagree on the sign, and span 0.17 eV."}], "states": [{"state": "the reaction's top", "energy_eV": 1.39, "lengths_Å": {"Si109–Br123": 2.75, "Ti122–O106": 2.01, "Si109–O106": 2.14, "Ti122–Br123": 2.56}, "height_of_its_Ti_above_the_undisturbed_layer's_highest_heavy_atom_Å": -0.6, "bonded_neighbours_Å": {"O106": "Si71 1.65, Si109 2.14, Ti122 2.01", "Si109": "C114 1.85, C110 1.86, C118 1.87, O106 2.14, Br123 2.75", "Ti122": "O106 2.01, Br125 2.35, Br126 2.36, Br124 2.36, Br123 2.56", "Br123": "Ti122 2.56, Si109 2.75"}, "bader_charges_e": {"O106": -1.54, "Si109": 2.83, "Ti122": 1.97, "Br123": -0.56}, "gap_eV": {"r²SCAN+rVV10": 2.51, "HSE06-D3(BJ)": 3.43}, "dipole_e_Å": -0.5}, {"state": "the products on the surface", "energy_eV": -0.21, "lengths_Å": {"Si109–Br123": 2.27, "Ti122–O106": 1.79, "Si109–O106": 5.04, "Ti122–Br123": 3.44}, "height_of_its_Ti_above_the_undisturbed_layer's_highest_heavy_atom_Å": -0.9, "bonded_neighbours_Å": {"O106": "Si71 1.63, Ti122 1.79", "Si109": "C110 1.85, C114 1.86, C118 1.86, Br123 2.27", "Ti122": "O106 1.79, Br126 2.33, Br124 2.34, Br125 2.35", "Br123": "Si109 2.27"}, "bader_charges_e": {"O106": -1.38, "Si109": 2.88, "Ti122": 2.0, "Br123": -0.74}, "gap_eV": {"r²SCAN+rVV10": 2.81, "HSE06-D3(BJ)": 3.75}, "dipole_e_Å": -0.44}, {"state": "the surface without what leaves", "energy_eV": 0.03, "lengths_Å": {"Ti122–O106": 1.76}, "height_of_its_Ti_above_the_undisturbed_layer's_highest_heavy_atom_Å": -1.3, "bonded_neighbours_Å": {"O106": "Si71 1.63, Ti122 1.76", "Ti122": "O106 1.76, Br126 2.33, Br124 2.34, Br125 2.34"}, "bader_charges_e": {"O106": -1.37, "Ti122": 2.0}, "gap_eV": {"r²SCAN+rVV10": 3.52, "HSE06-D3(BJ)": 4.43}, "dipole_e_Å": -0.32}]}], "rates": {"celsius": [250, 400, 550], "gas_pressure_Pa": 10, "log10_collisions_with_a_site_per_second": [4.1, 4.0, 4.0], "the_whole_molecule": {"vibrations": "estimated", "entropy_of_adsorption_J_per_mol_K_at_400_C_and_1_bar": -172, "desorption": {"log10_rate_constant_per_second": {"r²SCAN+rVV10": ["at once", "at once", "at once"], "rev-vdW-DF2": ["at once", "at once", "at once"], "optB88-vdW": [11.5, 12.7, "at once"], "HSE06-D3(BJ)": [10.9, 12.2, 13.1], "ωB97M-V": [12.6, "at once", "at once"]}}, "log10_share_of_sites_taken_if_it_did_not_react": {"r²SCAN+rVV10": [-9.2, -10.1, -10.6], "rev-vdW-DF2": [-9.6, -10.4, -10.8], "optB88-vdW": [-7.4, -8.7, -9.4], "HSE06-D3(BJ)": [-6.8, -8.2, -9.1], "ωB97M-V": [-8.5, -9.6, -10.2], "spread": [2.8, 2.2, 1.7]}}, "reactions": [{"equation": "O–H* + TiBr₄ → O–TiBr₃* + HBr", "vibrations": "calculated and from the clean face and estimated", "over_its_transition_state_from_the_bound_molecule": {"log10_prefactor_per_second_at_400_C": 13.1, "arrhenius_activation_energy_eV_at_400_C": {"r²SCAN+rVV10": 0.89, "rev-vdW-DF2": 0.91, "optB88-vdW": 0.89, "HSE06-D3(BJ)": 0.97, "ωB97M-V": 0.97}, "log10_rate_constant_per_second": {"r²SCAN+rVV10": [4.5, 6.4, 7.6], "rev-vdW-DF2": [4.3, 6.3, 7.5], "optB88-vdW": [4.5, 6.4, 7.6], "HSE06-D3(BJ)": [3.8, 5.9, 7.2], "ωB97M-V": [3.7, 5.8, 7.1], "spread": [0.8, 0.6, 0.5]}}, "log10_reverse_rate_constant_per_second": {"r²SCAN+rVV10": [7.5, 8.4, 9.0], "rev-vdW-DF2": [7.6, 8.5, 9.1], "optB88-vdW": [7.1, 8.1, 8.8], "HSE06-D3(BJ)": [6.8, 7.9, 8.6], "ωB97M-V": [5.2, 6.7, 7.6], "spread": [2.4, 1.8, 1.5]}, "desorption_of_its_by_product": {"log10_prefactor_per_second_at_400_C": 13.7, "arrhenius_activation_energy_eV_at_400_C": {"r²SCAN+rVV10": 0.29, "rev-vdW-DF2": 0.25, "optB88-vdW": 0.38, "HSE06-D3(BJ)": 0.37, "ωB97M-V": 0.32}, "log10_rate_constant_per_second": {"r²SCAN+rVV10": [10.8, 11.5, 11.9], "rev-vdW-DF2": [11.3, 11.8, 12.2], "optB88-vdW": [10.0, 10.8, 11.3], "HSE06-D3(BJ)": [10.1, 11.0, 11.4], "ωB97M-V": [10.6, 11.3, 11.7], "spread": [1.3, 1.0, 0.9]}}, "log10_chance_that_a_colliding_molecule_reacts_before_it_leaves": {"r²SCAN+rVV10": [-8.8, -7.7, -6.9], "rev-vdW-DF2": [-9.3, -8.1, -7.3], "optB88-vdW": [-7.0, -6.3, -5.8], "HSE06-D3(BJ)": [-7.1, -6.4, -5.9], "ωB97M-V": [-8.9, -7.8, -7.0], "spread": [2.3, 1.8, 1.5]}, "log10_rate_per_site_per_second_if_it_were_the_only_reaction": {"r²SCAN+rVV10": [-4.7, -3.7, -3.0], "rev-vdW-DF2": [-5.3, -4.1, -3.3], "optB88-vdW": [-2.9, -2.3, -1.8], "HSE06-D3(BJ)": [-3.0, -2.4, -1.9], "ωB97M-V": [-4.8, -3.7, -3.0], "spread": [2.4, 1.8, 1.5]}}, {"equation": "O–[C₃H₉Si]* + TiBr₄ → O–TiBr₃* + [C₃H₉Si]Br, where the inhibitor's group is in square brackets", "vibrations": "estimated", "over_its_transition_state_from_the_bound_molecule": {"log10_prefactor_per_second_at_400_C": 13.1, "log10_rate_constant_per_second": {"r²SCAN+rVV10": [-4.2, -0.4, 2.1], "rev-vdW-DF2": [-4.6, -0.7, 1.8], "optB88-vdW": [-4.6, -0.7, 1.8], "HSE06-D3(BJ)": [-5.1, -1.1, 1.5], "ωB97M-V": [-3.4, 0.3, 2.6], "spread": [1.7, 1.4, 1.1]}}, "log10_rate_per_site_per_second_if_it_were_the_only_reaction": {"r²SCAN+rVV10": [-13.4, -10.5, -8.5], "rev-vdW-DF2": [-14.2, -11.1, -9.0], "optB88-vdW": [-12.0, -9.4, -7.6], "HSE06-D3(BJ)": [-11.9, -9.3, -7.5], "ωB97M-V": [-11.9, -9.3, -7.5], "spread": [2.3, 1.8, 1.5]}}]}}, "run_times": ["annealing of the layer with the learned potential PET-MAD and D3(BJ) (121 atoms): 353 s on 16 vCPUs (AMD EPYC).", "search for the precursor's poses on the layer with the learned potential PET-MAD and D3(BJ) (126 atoms): 655 s on 16 vCPUs (AMD EPYC).", "search for the precursor's reaction in the layer with the learned potential PET-MAD and D3(BJ), 2 runs (126 atoms): 1,721 to 2,293 s each on 16 vCPUs (AMD EPYC, Intel Xeon).", "r²SCAN+rVV10 relaxation of a molecule in the DFT code, with the learned potential PET-MAD choosing the steps, 3 runs (2 to 14 atoms): 25 to 40 s each on 8 vCPUs (Intel Xeon).", "r²SCAN+rVV10 single point of a molecule in the DFT code, with a search for lower electronic states, 3 runs (2 to 14 atoms): 16 to 69 s each on 8 vCPUs (AMD EPYC, Intel Xeon).", "r²SCAN+rVV10 relaxation, with the learned potential PET-MAD choosing the steps, 9 runs (112 to 126 atoms): 27 to 295 s each on 16 vCPUs (AMD EPYC, Intel Xeon).", "anneals by molecular dynamics, and relaxations with a learned potential, and not DFT, 3 runs (126 atoms): 114 to 151 s each on one shared H100.", "r²SCAN+rVV10 single point, with a search for lower electronic states, 8 runs (112 to 126 atoms): 78 to 236 s each on 16 vCPUs (AMD EPYC, Intel Xeon).", "r²SCAN+rVV10 search for a saddle in the DFT code, with the learned potential PET-MAD choosing the steps, 3 runs (126 atoms): 145 to 255 s each on 16 vCPUs (Intel Xeon).", "rev-vdW-DF2 single point, with a search for lower electronic states (121 atoms): 69 s on 16 vCPUs (Intel Xeon).", "optB88-vdW single point, with a search for lower electronic states (121 atoms): 55 s on 16 vCPUs (AMD EPYC).", "HSE06-D3(BJ) single point, with a search for lower electronic states (121 atoms): 25 s on one H200.", "ωB97M-V single point, with a search for lower electronic states (121 atoms): 34 s on one H200.", "rev-vdW-DF2 single point of a molecule in the DFT code, with a search for lower electronic states, 3 runs (2 to 14 atoms): 45 to 88 s each on 8 vCPUs (Intel Xeon).", "optB88-vdW single point of a molecule in the DFT code, with a search for lower electronic states, 3 runs (2 to 14 atoms): 15 to 112 s each on 8 vCPUs (AMD EPYC, Intel Xeon).", "HSE06-D3(BJ) single point of a molecule in the DFT code, with a search for lower electronic states (5 atoms): 22 s on 16 vCPUs (AMD EPYC).", "ωB97M-V single point of a molecule in the DFT code, with a search for lower electronic states (5 atoms): 31 s on 16 vCPUs (AMD EPYC).", "HSE06-D3(BJ) single point of a molecule in the DFT code, with a search for lower electronic states, 2 runs (2 to 14 atoms): 97 to 147 s each on 8 vCPUs (Intel Xeon).", "ωB97M-V single point of a molecule in the DFT code, with a search for lower electronic states, 2 runs (2 to 14 atoms): 38 to 304 s each on 8 vCPUs (AMD EPYC, Intel Xeon).", "rev-vdW-DF2 single points on 7 structures in the DFT code, with a search for lower electronic states (126 atoms): 781 s on 16 vCPUs (Intel Xeon).", "optB88-vdW single points on 7 structures in the DFT code, with a search for lower electronic states (126 atoms): 1,245 s on 16 vCPUs (Intel Xeon).", "HSE06-D3(BJ) single points on 7 structures in the DFT code, with a search for lower electronic states (126 atoms): 4,025 s on 16 vCPUs (Intel Xeon).", "ωB97M-V single points on 7 structures in the DFT code, with a search for lower electronic states (126 atoms): 3,725 s on 16 vCPUs (AMD EPYC).", "r²SCAN+rVV10 force constants by finite differences in the DFT code, 2 runs (121 to 126 atoms): 146 to 843 s each on 16 vCPUs (AMD EPYC, Intel Xeon).", "r²SCAN+rVV10 force constants by finite differences in the DFT code (5 atoms): 434 s on 8 vCPUs (Intel Xeon)."]}